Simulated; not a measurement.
{"formula": "MnRh2S4", "space_group": "Fd-3m", "property": "dielectric response", "method": {"name": "r²SCAN finite displacements for the vibrations and the Born charges, by forces and Berry phases, and HSE06 perturbation theory for the electronic permittivity, at 0 K, in its magnetic order", "program": "dft", "known_error": "In our tests of this method on magnetic insulators in which HSE06 gave a value, most of them with a U, the electronic permittivity was typically 5% from the measured one (12 crystals, whose mean errors reached 10%), and the static one typically 7% (15, many measured at room temperature, whose mean errors reached 21%)."}, "notes": ["Perturbation theory here doesn't take r²SCAN with spin, so the electronic permittivity is HSE06's, on the same structure.", "The indices and the reflectance, at normal incidence, hold well below the gap and above the vibrations, and the polarisability is by Clausius and Mossotti's relation.", "Tensors have x along a and y in the plane of a and b, and a Born tensor is that of the atom at its site's listed position, with a row for each direction of the field.", "The listed frequencies are harmonic, at Γ and transverse, with each degenerate set given once. Stability away from Γ wasn't calculated.", "The remaining notes are on the crystal's structure and ground state.", "r²SCAN can choose the wrong magnetic order, or give one to a crystal that really has none."], "caution": "Some of these results are doubtful; see the notes after them.", "values": {"static_permittivity": 10.8, "electronic_permittivity": 9.84, "ionic_permittivity": 0.97, "refractive_index": 3.14, "principal_refractive_indices": [3.137, 3.137, 3.137], "birefringence": 0.0, "reflectance_below_the_gap": 0.267, "electronic_polarisability_Å3_per_formula_unit": 22.4, "static_permittivity_tensor": [[10.8, 0, 0], [0, 10.8, 0], [0, 0, 10.8]], "electronic_permittivity_tensor": [[9.84, 0, 0], [0, 9.84, 0], [0, 0, 9.84]], "born_charges_e": [{"site": "Mn", "mean": 1.85}, {"site": "Rh", "mean": 0.99, "tensor": [[0.99, 0.23, 0.23], [0.23, 0.99, 0.23], [0.23, 0.23, 0.99]]}, {"site": "S", "mean": -0.96, "tensor": [[-0.96, -0.17, -0.17], [-0.17, -0.96, -0.17], [-0.17, -0.17, -0.96]]}], "infrared_active_frequencies_cm-1": [148, 220, 334, 336], "permittivity_that_each_adds": [0.28, 0.06, 0.37, 0.26], "other_optical_frequencies_cm-1": [129, 142, 211, 264, 272, 286, 303, 305, 323, 337, 358, 375], "highest_polar_longitudinal_frequency_cm-1": 346}, "structure": {"origin_choice": 2, "cell": {"a": 10.012}, "sites": [["Mn", "8a", 0.125, 0.125, 0.125], ["Rh", "16d", 0.5, 0.5, 0.5], ["S", "32e", 0.2631, 0.2631, 0.2631]], "relaxed_in": "r²SCAN", "starting_structure": "a calculated one from the Alexandria database"}, "ground_state": {"method": "r²SCAN", "program": "dft", "energy_above_hull_meV_per_atom": 0, "magnetic_order": "antiferromagnetic"}, "notes_on_the_results": {"notes": ["Of the 0.97 that the ions add to the mean permittivity, 0.37 comes from the vibration at 334 cm⁻¹ (kinetic energy 83% S), 0.28 from that at 148 cm⁻¹ (55% Mn, 30% Rh and 15% S) and 0.26 from that at 336 cm⁻¹ (66% S and 34% Rh). The polar vibrations' mean frequency, weighted by what each adds and taken over inverse squares, is 223 cm⁻¹.", "The lowest optical vibration's kinetic energy is 73% Rh and 27% S, and the highest one's 100% S.", "Where the gap without exact exchange is narrow or closed, as it is here, HSE06's electronic permittivity can be far off.", "The structure's symmetry forbids piezoelectricity.", "For comparison, the crystal was relaxed again and calculated wholly in PBEsol, with a U of 3.9 eV on Mn. Its volume there is 0.4% smaller. Its gap on the k-mesh is then 0.74 eV. That gives a mean electronic permittivity of 13.71 and a static one of 14.7, with the lowest vibration at 124 cm⁻¹. That relaxation, and any run in PBEsol with phonons or Berry phases, count in this record's times, but not in its values.", "The remaining notes are on the crystal's structure and ground state.", "Without a U, the gap in r²SCAN of a compound with moments on an open d shell can be several times too narrow."]}, "run_times": {"this_property": ["r²SCAN finite-difference Γ-point phonons with their ground state (14 atoms, 5×5×5 k-mesh, spin-polarised): 3.0 min on 16 vCPUs (Intel Xeon).", "r²SCAN single point with Berry-phase polarisation (14 atoms, 6×6×6 k-mesh, spin-polarised): 19 s on 4 vCPUs (Intel Xeon).", "r²SCAN single point with Berry-phase polarisation, 4 runs (14 atoms, 6×6×6 k-mesh, spin-polarised): 32 to 47 s each on 16 vCPUs (Intel Xeon), summing to 2.5 min.", "HSE06 single point (14 atoms, 3×3×3 k-mesh, spin-polarised): 48 s on 16 vCPUs (Intel Xeon).", "HSE06 DFPT permittivity and Born charges with their ground state (14 atoms, 3×3×3 k-mesh, further k-points of its own for the field's response, spin-polarised): 7.9 min on 32 vCPUs (Intel Xeon).", "PBEsol+U single point, 2 runs (14 atoms, spin-polarised): 12 s (4×4×4 k-mesh) and 14 s (6×6×6 k-mesh) on 4 vCPUs (AMD EPYC).", "PBEsol+U relaxation (14 atoms, 4×4×4 k-mesh, spin-polarised, 5 steps): 17 s on 4 vCPUs (AMD EPYC).", "PBEsol+U single point with band energies, 2 runs (14 atoms, 6×6×6 k-mesh, spin-polarised): 17 s (bands at 6 k-points) and 31 s (bands at 30 k-points) on 4 vCPUs (AMD EPYC).", "PBEsol+U DFPT Γ-point phonons, permittivity and Born charges with their ground state (14 atoms, 6×6×6 k-mesh, further k-points of its own for the field's response, spin-polarised): 3.0 min on 16 vCPUs (Intel Xeon).", "Together these used 6.8 vCPU-hours."]}}